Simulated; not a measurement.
{"formula": "Ag3BiCd2O6", "space_group": "C2/m", "property": "point defect", "of": {"defect": "Fe on Bi's site"}, "method": {"name": "HSE06 supercell at one k-point, with the atoms held where r²SCAN left them after a search in PBEsol, and corrected for its size", "program": "VASP 6.6.1, with our DFT code for the band gap and the permittivities, and pydefect 0.10.1 for the correction", "known_error": "Twelve levels of V to Ni in five semiconductors, none an oxide or halide, lay 0.2 eV too near the valence band on average and up to 0.75; those tests had no host whose gap r²SCAN closes."}, "notes": ["Charges from +1 to −3 were calculated, in a supercell of 48 atoms whose images lie 9.5 Å apart. There, at one mean-value k-point, away from Γ, VASP relaxed 21 defect structures with PBEsol, and then, with r²SCAN, the best at each charge that the defect held. A relaxation stops, often at its first step in the second functional, once it is predicted to gain under 4 meV more in the first or 8 meV in the second, and that gain is counted. One that runs out of steps may have up to 50 meV left. The size correction (after Kumagai and Oba) uses a static permittivity of 7.0 to 9.0 by axis, from our DFT code's perturbation theory with r²SCAN. That functional gives this crystal next to no gap, so the permittivity is a rough one, from a coarse k-mesh that avoids the points of high symmetry, and with the response to a field in HSE06.", "Where Fe has a partly filled d or f shell, its levels are less sure, since its structures and spins are r²SCAN's, and a hybrid too can misplace such a shell.", "Only the nearest neighbours are listed, so longer bonds may be left out.", "The values leave out spin–orbit coupling.", "The remaining notes are on the crystal's structure and ground state.", "r²SCAN puts Cu's and Ag's filled d levels too high, so such a compound's gap is typically 0.8 to 1.5 eV too narrow, and can close."], "caution": "Some of these results are doubtful; see the notes after them.", "structure": {"cell": {"a": 5.834, "b": 10.142, "c": 6.689, "beta": 107.87}, "sites": [["Ag", "2a", 0, 0, 0], ["Ag", "4g", 0, 0.3494, 0], ["Bi", "2d", 0, 0.5, 0.5], ["Cd", "4h", 0, 0.1669, 0.5], ["O", "4i", 0.1289, 0, 0.3252], ["O", "8j", 0.0926, 0.3454, 0.325]], "relaxed_in": "r²SCAN", "starting_structure": "a guess, made by putting other elements into another crystal's structure, and relaxing or resizing it with learned potentials"}, "values": {"host_band_gap_eV": 0.75, "stable_charges": null, "transition_levels": [{"charges": "+1/0", "above_valence_band_eV": null, "below_conduction_band_eV": null}]}, "ground_state": {"method": "r²SCAN", "program": "our DFT code", "energy_above_hull_meV_per_atom": 0, "magnetic_order": "none"}, "notes_on_the_results": {"notes": ["VASP then ran HSE06 on two of the defect's structures and on the perfect cell, with the atoms held. Those are the states that were stable in r²SCAN or might become so, and the hybrid hasn't tested any other charge. The valence-band top is the perfect cell's highest level, moved by r²SCAN's step from its k-point to the true top, and the gap of 0.8 eV is HSE06's by our DFT code.", "A carrier is widely spread in the hybrid. In so small a cell its exchange with itself and the size correction then make its level too deep, so that isn't settled.", "As the Fermi level rises through the gap, the defect's charge seems to go from +1 to 0. (+1/0) isn't settled, and came out 0.03 eV above the valence-band top and 0.72 eV below the conduction-band bottom. No negative state was found to be stable in the gap.", "Counting from the valence-band top, the study from r²SCAN's energies, in the same gap, has no level in the gap.", "At a charge of 0, with three unpaired electrons and 90% of the atoms' spin on one Fe, it has 6 O at 1.87 to 1.91 Å, where Bi had 6 O at 2.12 Å. At a charge of +1, with four unpaired electrons and 79% of the atoms' spin on one Fe, it has 6 O at 1.88 to 1.90 Å, where Bi had 6 O at 2.12 Å.", "At a charge of +1 a carrier has a wide orbital, which in so small a cell gains up to 0.17 eV too much by exchange with itself, so it may be bound that much less.", "In r²SCAN the crystal's bands meet or nearly do, so its step to the valence-band top is rough."]}, "run_times": {"this_property": ["Our DFT code, r²SCAN single point (12 atoms, 48 k-points): 8 s on 4 vCPUs (AMD EPYC).", "Our DFT code, HSE06 single point with band energies, 2 runs (12 atoms, 100 k-points, bands at 5 k-points): 2.2 to 2.4 min each on 16 vCPUs (AMD EPYC).", "Our DFT code, HSE06 single point (12 atoms, 100 k-points): 90 s on 16 vCPUs (AMD EPYC).", "Our DFT code, r²SCAN single point with band energies (12 atoms, 100 k-points, bands at 4 k-points): 13 s on 4 vCPUs (AMD EPYC).", "Our DFT code, r²SCAN DFPT permittivity and Born charges with their ground state (12 atoms, 45 k-points): 2.7 min on 16 vCPUs (AMD EPYC).", "Our DFT code, HSE06 DFPT permittivity and Born charges with their ground state (12 atoms, 45 k-points): 27 min on 16 vCPUs (AMD EPYC).", "Our DFT code, r²SCAN DFPT Γ-point phonons with their ground state (12 atoms, 45 k-points): 15 min on 16 vCPUs (AMD EPYC).", "pydefect, finite-size charge corrections, 20 runs: 2 to 5 s each on 4 vCPUs, summing to 47 s.", "Its runs, timed or not, include those on the perfect crystal, and the semilocal search for the defect's structures."]}}